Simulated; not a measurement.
{"formula": "Cs6Cr2O7", "space_group": "P2_1/c", "property": "surface energy and band edges", "of": {"face": "(1 0 -2)", "termination": "CsO, with Cs at 0.28 Å beneath it as cut"}, "method": {"name": "r²SCAN+U (U = 1 eV on Cr) on a slab, with HSE06 for the band edges that are marked so", "program": "dft", "known_error": "Magnets with a gap are untested, and on ten faces of other crystals ionisation energies were on average 0.8 eV too low in r²SCAN and 0.4 eV off in HSE06, and up to 1.7 and 1.1 too low. No slab in those tests had a U."}, "notes": ["The slab was started in the crystal's magnetic order, and no other was tried at the face.", "The moments are sizes, for each element's outermost atoms, however deep those lie. Each is within a sphere whose radius is about 0.4 of its atom's shortest bond, so a change in that bond at the face changes the value by that alone.", "The cut breaks 13.2 Cs–O (3.04 to 3.29 Å) bonds per nm², for the two new faces together.", "In the slab's middle, the orbitals that have a U started from the crystal's own filling. Near its faces they went on from a thinner slab's, which had started from that too. The free atoms were slightly shaken. The outer ions' other fillings weren't searched, and one may lie lower.", "The slab is bare and stoichiometric. A learned potential (PET-OMat) chose its cut and starting positions, from which r²SCAN+U relaxed it, with its middle held. A reconstruction may have been missed.", "The remaining notes are on the crystal's structure and ground state.", "In our tests on oxides, the gap in r²SCAN with a U missed measured ones by 0.5 eV on average, and was about as often too wide as too narrow.", "r²SCAN+U can choose the wrong magnetic order, or give one to a crystal that really has none."], "caution": "Some of these results are doubtful; see the notes after them.", "structure": {"cell": {"a": 7.238, "b": 9.807, "c": 12.167, "beta": 125.62}, "sites": [["Cs", "4e", 0.0993, 0.215, 0.2204], ["Cs", "4e", 0.2967, 0.5263, 0.0494], ["Cs", "4e", 0.4595, 0.145, 0.0846], ["Cr", "4e", 0.1719, 0.6331, 0.6274], ["O", "2a", 0, 0, 0], ["O", "4e", 0.0012, 0.7189, 0.0687], ["O", "4e", 0.2313, 0.5828, 0.7835], ["O", "4e", 0.4228, 0.6598, 0.6386]], "relaxed_in": "r²SCAN+U (U = 1 eV on Cr)", "starting_structure": "a calculated one from the Materials Project", "slab": {"atoms": 90, "thickness_A": 17.4, "surface_cell": {"a": 9.81, "b": 12.35, "gamma": 90.0}}}, "values": {"surface_energy_J_per_m2": 0.22, "ionisation_energy_eV": 1.29, "electron_affinity_eV": -0.71, "ionisation_energy_hse06_eV": 2.28, "electron_affinity_hse06_eV": -1.14, "tensile_surface_stress_averaged_over_directions_N_per_m": 0.5, "outer_atoms_move_out_from_slab_middle_A": {"O": -0.29, "Cs": -0.02}, "moment_within_spheres_of_topmost_atoms_μB": {"Cr": 1.47}, "their_moment_within_spheres_in_the_crystal_μB": {"Cr": 1.47}}, "ground_state": {"method": "r²SCAN+U", "program": "dft", "energy_above_hull_meV_per_atom": 0, "magnetic_order": "antiferromagnetic"}, "notes_on_the_results": {"notes": ["The ionisation energy lies outside the usual range, so it may be wrong.", "The slab's lowest empty level lies 1.0 eV below the crystal's conduction band. It isn't counted as a state of the face, since it is bound by under 0.7 eV, if at all, and so probably spreads into the vacuum.", "In HSE06 the crystal and the slab may have their open shells in different states, so its band edges are less sure."]}, "run_times": {"this_property": ["The learned potential PET-OMat, first guess at the structure, which DFT may not use (30 atoms): 12 s on 4 vCPUs (AMD EPYC).", "The learned potential PET-OMat, screening and relaxations of candidate slabs, 4 runs: from 76 s (at most 96 atoms, 1 face) to 8.3 min (at most 96 atoms, 12 faces) on 16 vCPUs (Intel Xeon), summing to 18 min.", "r²SCAN+U relaxation in a fixed cell, 14 runs (spin-polarised): from 1.7 min (30 atoms, 3×3×3 k-mesh, 5 steps) to 21 min (90 atoms, 12 k-points, cell with vacuum, 10 steps) on 16 vCPUs, summing to 81 min.", "r²SCAN+U single point, 16 runs (spin-polarised): from 19 s (30 atoms, 3×3×3 k-mesh) to 5.6 min (90 atoms, 12 k-points, cell with vacuum) on 16 vCPUs, summing to 34 min.", "r²SCAN+U single point with band energies, 5 runs (spin-polarised): from 20 s (30 atoms, 12 k-points, bands at 1 k-point) to 11 min (90 atoms, 9 k-points, bands at 14 k-points, cell with vacuum) on 16 vCPUs, summing to 34 min.", "HSE06 single point with band energies (30 atoms, 12 k-points, bands at 2 k-points, spin-polarised): 37 s on 32 vCPUs (AMD EPYC).", "HSE06 single point (60 atoms, 4 k-points, spin-polarised, cell with vacuum): 2.0 h on 32 vCPUs (Intel Xeon).", "Together these used 110 vCPU-hours.", "These runs were for 4 cuts of its faces together."]}}